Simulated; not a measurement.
{"formula": "CrH16C8O2Br2", "space_group": "P-1", "property": "Bader charges", "method": {"name": "r²SCAN+rVV10, with Bader's analysis of the density", "program": "our DFT code", "known_error": "In our tests on over 100 crystals, our DFT code's and VASP's mean charges of an element differed by 0.01 e in the median, and by about 0.3 e at most, in perchlorates, where our DFT code's match a calculation with all the electrons."}, "notes": ["Sites are numbered by element in the order of the structure's list, and are given only where an element's atoms differ by 0.05 e or more.", "A Bader charge is not an oxidation state: in a salt it's usually smaller, and in an alloy it also counts how the atoms share the space.", "Our own script averages the atoms' charges, and gives any maximum of the density on a bond between two like atoms of a non-metal or metalloid to those atoms.", "The remaining notes are on the crystal's structure and ground state.", "Without a U, the gap in r²SCAN+rVV10 of a compound with moments on an open d shell can be several times too narrow.", "r²SCAN+rVV10 can choose the wrong magnetic order, or give one to a crystal that really has none."], "structure": {"cell": {"a": 4.004, "b": 7.376, "c": 9.159, "alpha": 87.61, "beta": 78.24, "gamma": 87.37}, "sites": [["Cr", "1a", 0, 0, 0], ["H", "2i", 0.0728, 0.2422, 0.4534], ["H", "2i", 0.098, 0.0303, 0.6478], ["H", "2i", 0.1175, 0.4613, 0.6374], ["H", "2i", 0.1834, 0.5835, 0.9098], ["H", "2i", 0.2093, 0.3828, 0.1517], ["H", "2i", 0.3634, 0.7527, 0.4605], ["H", "2i", 0.5047, 0.5488, 0.6615], ["H", "2i", 0.5059, 0.9307, 0.6578], ["C", "2i", 0.0634, 0.642, 0.8213], ["C", "2i", 0.1862, 0.7498, 0.5682], ["C", "2i", 0.2339, 0.582, 0.6666], ["C", "2i", 0.2366, 0.9033, 0.6657], ["O", "2i", 0.1007, 0.8386, 0.8169], ["Br", "2i", 0.3901, 0.7917, 0.1277]], "relaxed_in": "r²SCAN+rVV10", "starting_structure": "a measured one from the Crystallography Open Database"}, "values": {"mean_charges_e": {"Cr": 1.38, "H": 0.04, "C": 0.21, "O": -1.13, "Br": -0.69}, "charges_of_unlike_sites_e": {"H1": 0.0, "H2": 0.06, "H3": 0.03, "H4": 0.07, "H5": 0.05, "H6": 0.04, "H7": 0.01, "H8": 0.03, "C1": 0.4, "C2": 0.0, "C3": 0.01, "C4": 0.42}, "mean_basin_volumes_Å3": {"Cr": 12.0, "H": 5.9, "C": 8.1, "O": 11.5, "Br": 35.1}}, "ground_state": {"method": "r²SCAN+rVV10", "program": "our DFT code", "energy_above_hull_meV_per_atom": 140, "magnetic_order": "antiferromagnetic"}, "run_times": {"this_property": ["Our DFT code, r²SCAN+rVV10 single point with Bader charges (58 atoms, 80 k-points, spin-polarised): 48 s on 16 vCPUs (AMD EPYC)."]}}